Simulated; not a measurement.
{"formula": "FeN", "space_group": "Pmmn", "property": "relaxed structure and formation energy", "method": {"name": "r²SCAN", "program": "dft", "known_error": "On compounds other than oxides and halides in our tests, it missed measured formation enthalpies by 0.06 eV per atom and volumes by 1.6% on average. Its competing phases and elements may have used any of our builds. Put on one zero, their energies agreed within 0.13 meV per atom in nine of ten, but about one magnetic run in fifty ended in another state."}, "notes": ["A learned potential took the relaxation's first steps, and DFT finished it. No distortion of lower symmetry was looked for, except any that an order of spins or orbitals brings, so the crystal may be unstable against one.", "The hull is built from a list of measured and predicted phases of these elements, in the same method. Most of those were relaxed by a learned potential and then loosely by DFT, which in a few left the potential's cell as it was.", "In our tests the cohesive energies of 22 transition metals missed by 0.4 eV per atom on average, and a compound carries its elements' errors in proportion.", "A label such as Fe1 counts that element's sites, in the structure's order.", "Its gap is called direct or indirect in the zone of the magnetic cell, which is twice as large as the crystal's primitive cell and folds its bands.", "r²SCAN can choose the wrong magnetic order, or give one to a crystal that really has none."], "caution": "Some of these results are doubtful; see the notes after them.", "values": {"formation_energy_eV_per_atom": -0.054, "energy_above_hull_meV_per_atom": 96, "cohesive_energy_eV_per_atom": 4.78, "band_gap_eV": 0.41, "gap_is_direct": false, "least_direct_gap_eV": 0.57, "density_g_per_cm3": 4.94, "volume_Å3_per_atom": 11.74, "magnetic_order": "antiferromagnetic", "kind_of_order_is_decided_in_this_method": true, "net_moment_μB_per_formula_unit": 0.0, "dimensions_of_bonding": 3, "is_polar": false, "nearest_neighbours_Å": {"Fe–N": 1.9}, "neighbours": {"Fe1": "4 N (2 at 1.90 and 2 at 1.93 Å) [FeN₄ tetrahedron, angles 106 to 112°]", "Fe2": "4 N (1 at 1.91, 1 at 1.92 and 2 at 1.93 Å) and 3 Fe (2 at 2.61 and 1 at 2.92 Å) [FeN₄, with angles of 95, 112 and 129°]", "N1": "4 Fe (2 at 1.91 and 2 at 1.93 Å)", "N2": "4 Fe (1 at 1.90, 1 at 1.92 and 2 at 1.93 Å)"}, "lowest_mixture_of_other_formulas": [{"formula": "Fe4N", "space_group": "Pm-3m", "share_of_atoms": 0.625, "formation_energy_eV_per_atom": -0.06, "structure_is_from": "the Materials Project"}, {"formula": "N2", "space_group": "Pa-3", "share_of_atoms": 0.375, "formation_energy_eV_per_atom": -0.016, "structure_is_from": "the Materials Project"}], "energy_above_that_mixture_meV_per_atom": -10}, "measured": ["Measured on FeN (F-43m): volume 9.99 Å³/atom (diffraction)."], "structure": {"origin_choice": 2, "cell": {"a": 3.207, "b": 9.729, "c": 4.514}, "sites": [["Fe", "2a", 0.25, 0.25, 0.086], ["Fe", "4e", 0.25, 0.5999, 0.4229], ["N", "2b", 0.25, 0.75, 0.1518], ["N", "4e", 0.25, 0.0939, 0.3389]], "relaxed_in": "r²SCAN", "before_relaxation": {"source": "a calculated one from the Alexandria database", "space_group": "Pmmn", "origin_choice": 2, "cell": {"a": 3.013, "b": 9.267, "c": 4.334}, "sites": [["Fe", "2a", 0.25, 0.25, 0.0758], ["Fe", "4e", 0.25, 0.6031, 0.453], ["N", "2b", 0.25, 0.75, 0.1704], ["N", "4e", 0.25, 0.0891, 0.3108]]}}, "notes_on_the_results": {"notes": ["Through its 4 N, Fe1 shares corners with 12 Fe (Fe–N–Fe 108 to 154°). Through its 4 N, Fe2 shares edges with 2 Fe, and corners with 8 Fe (Fe–N–Fe 100 to 154°).", "The formation energy is relative to ferromagnetic bcc Fe and N₂ molecules.", "The crystal lies 96 meV per atom above another structure of this formula, a measured one (COD 1535284) in space group F-43m. That structure has a formation energy of −0.150 eV per atom and 10.9 Å³ per atom, and is listed with 2 atoms in its primitive cell. On its own mesh of k-points, that structure's gap is 0.1 eV in r²SCAN (a full calculation may find another magnetic order, and a gap that differs by about 1 eV).", "In its magnetic order, a distortion strains the crystal by up to 0.5% and shifts atoms by up to 0.04 Å, which is averaged out in the structure that is given.", "Without a U, the gap in r²SCAN of a compound with moments on an open d shell can be several times too narrow."]}, "run_times": {"relaxation_and_ground_state": ["The learned potential PET-OMat, first guess at the structure, which DFT may not use (12 atoms): 10 s on 4 vCPUs (AMD EPYC).", "r²SCAN single point, 14 runs (12 atoms): from 7 s (432 k-points, light settings) to 26 s (324 k-points, spin-polarised, light settings) on 4 vCPUs (AMD EPYC), summing to 3.4 min.", "r²SCAN single point, 40 runs (spin-polarised): from 8 s (12 atoms, 378 k-points, light settings) to 79 s (12 atoms, 792 k-points) on 16 vCPUs, summing to 16 min.", "r²SCAN relaxation, 9 runs: from 10 s (12 atoms, 324 k-points, 5 steps) to 2.0 min (24 atoms, 144 k-points, spin-polarised, 9 steps) on 16 vCPUs, summing to 6.2 min.", "r²SCAN relaxation (12 atoms, 270 k-points, spin-polarised, 13 steps): 7.4 min on 16 vCPUs (Intel Xeon).", "r²SCAN single point with band energies, 3 runs (24 atoms, 135 k-points, spin-polarised): from 17 s (bands at 27 k-points) to 67 s (bands at 116 k-points) on 16 vCPUs (Intel Xeon), summing to 1.8 min.", "Together these used 8.5 vCPU-hours."]}}